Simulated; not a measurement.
{"formula": "C11H7N", "space_group": "P2_1", "property": "relaxed structure and formation energy", "method": {"name": "r²SCAN+rVV10", "program": "dft", "known_error": "On molecular and organic crystals with hydrogen in our tests, none with a Hubbard U, it put 14 formation energies 0.1 eV per atom below their measured enthalpies, and made volumes 5% too small, on average. Its competing phases and elements may have used any of our builds. Put on one zero, their energies agreed within 0.13 meV per atom in nine of ten, but about one magnetic run in fifty ended in another state."}, "notes": ["The hull is built from a list of measured and predicted phases of these elements, in the same method. Most of those were relaxed by a learned potential and then loosely by DFT, which in a few left the potential's cell as it was.", "The formation energy leaves out zero-point energy, which matters with so much hydrogen.", "The cohesive energy is relative to free atoms, and not to free molecules.", "An organic compound can lie far above the hull and still keep, since its bonds change only over high barriers.", "The groups are judged by their atoms' distances, and leave out bonds to metals.", "A label such as C1 counts that element's sites, in the structure's order.", "The formation energy is relative to graphite, H₂ molecules and N₂ molecules.", "Our list of phases has no other structure of this formula, so none was compared.", "In a crystal of molecules, the gap in r²SCAN+rVV10 was typically 35 to 45% narrower than by G₀W₀ in our tests."], "values": {"formation_energy_eV_per_atom": 0.064, "energy_above_hull_meV_per_atom": 208, "cohesive_energy_eV_per_atom": 5.51, "band_gap_eV": 2.71, "gap_is_direct": false, "least_direct_gap_eV": 2.79, "density_g_per_cm3": 1.37, "volume_Å3_per_atom": 9.75, "magnetic_order": "none", "covalent_groups_of_non_metals_per_formula_unit": {"C11H7N": 1}, "dimensions_of_bonding": 0, "is_polar": true, "nearest_neighbours_Å": {"C–H": 1.08, "C–N": 1.16, "C–C": 1.37}, "neighbours": {"C1": "1 N at 1.16 Å and 1 C at 1.42 Å (N–C–C 178°)", "C2, C3, C5, C8, C9, C10 and C11": "1 H at 1.08 to 1.09 Å and 2 C at 1.37 to 1.41 Å (C–C–C 120 to 121°)", "C4, C6 and C7": "3 C at 1.38 to 1.43 Å", "H1, H2, H3, H4, H5, H6 and H7": "1 C at 1.08 to 1.09 Å", "N": "1 C at 1.16 Å"}, "lowest_mixture_of_other_formulas": [{"formula": "C", "share_of_atoms": 0.526}, {"formula": "CH4", "space_group": "I-43m", "share_of_atoms": 0.263, "formation_energy_eV_per_atom": -0.258, "structure_is_from": "the Materials Project"}, {"formula": "NH3", "space_group": "P2_13", "share_of_atoms": 0.21, "formation_energy_eV_per_atom": -0.365, "structure_is_from": "the Materials Project"}], "energy_above_that_mixture_meV_per_atom": 208}, "measured": ["Measured at 100 K: a = 3.912 Å, b = 13.604 Å, c = 7.402 Å and β = 100.41° (Personal communication to COD, 2014; COD 3500021). The relaxed volume is 4.4% smaller. In the measured cell, the relaxed fractional coordinates put every atom but H within 0.08 Å of its measured place, and every H within 0.20 Å. A measured place of H is often rough, above all where it was found with X-rays, which hardly see H and put it too near the atom that it is bonded to.", "Measured: volume 10.20 Å³/atom (100 K, diffraction)."], "structure": {"cell": {"a": 3.836, "b": 13.441, "c": 7.294, "beta": 100.04}, "sites": [["C", "2a", -0.0007, 0, 0.2441], ["C", "2a", 0.0345, 0.5451, 0.0794], ["C", "2a", 0.0304, 0.1117, 0.7826], ["C", "2a", 0.0834, 0.0665, 0.1067], ["C", "2a", 0.211, 0.1988, 0.831], ["C", "2a", 0.2764, 0.1554, 0.162], ["C", "2a", 0.3389, 0.2224, 0.0195], ["C", "2a", 0.3552, 0.8334, 0.7446], ["C", "2a", 0.4037, 0.1794, 0.3498], ["C", "2a", 0.4175, 0.7669, 0.6047], ["C", "2a", 0.4723, 0.8113, 0.9287], ["H", "2a", 0.0666, 0.5937, 0.3622], ["H", "2a", 0.1821, 0.4773, 0.1175], ["H", "2a", 0.2104, 0.9012, 0.7034], ["H", "2a", 0.2564, 0.2516, 0.7251], ["H", "2a", 0.3204, 0.7863, 0.4607], ["H", "2a", 0.358, 0.1278, 0.4574], ["H", "2a", 0.4229, 0.8614, 0.0383], ["N", "2a", 0.0775, 0.4465, 0.6448]], "relaxed_in": "r²SCAN+rVV10", "before_relaxation": {"source": "a measured one from the Crystallography Open Database", "space_group": "P2_1", "cell": {"a": 3.912, "b": 13.604, "c": 7.402, "beta": 100.41}, "sites": [["C", "2a", 0.0082, 0, 0.243], ["C", "2a", 0.03, 0.5457, 0.0773], ["C", "2a", 0.0319, 0.1109, 0.7858], ["C", "2a", 0.0863, 0.0668, 0.1053], ["C", "2a", 0.2115, 0.1968, 0.8331], ["C", "2a", 0.2776, 0.1549, 0.1608], ["C", "2a", 0.3376, 0.2202, 0.0188], ["C", "2a", 0.3611, 0.8302, 0.7491], ["C", "2a", 0.4026, 0.179, 0.3458], ["C", "2a", 0.4224, 0.7653, 0.6089], ["C", "2a", 0.4746, 0.8089, 0.9286], ["H", "2a", 0.0501, 0.5958, 0.3398], ["H", "2a", 0.1535, 0.4864, 0.1107], ["H", "2a", 0.238, 0.8897, 0.7167], ["H", "2a", 0.251, 0.2408, 0.7395], ["H", "2a", 0.3425, 0.7816, 0.4836], ["H", "2a", 0.3654, 0.135, 0.44], ["H", "2a", 0.429, 0.8533, 0.0205], ["N", "2a", 0.0601, 0.4472, 0.6472]]}}, "notes_on_the_results": {"notes": ["DFT reaches this structure both by itself and after a learned potential has taken the relaxation's first steps. No distortion of lower symmetry was looked for, except any that an order of spins or orbitals brings, so the crystal may be unstable against one.", "The strongest bonds, judged by their lengths, form separate C₁₁H₇N groups, and the shortest contact between those is H–H at 2.31 Å. Between atoms other than H it is C–N at 3.39 Å.", "No moments survive from a start with parallel spins.", "The band gap is indirect, from Γ to the zone-boundary point k = (0, 0, 0.5). The least direct gap lies at Γ. Here k is in the reciprocal axes of the conventional cell."]}, "run_times": {"relaxation_and_ground_state": ["The learned potential PET-MAD, first guess at the structure, which DFT may not use (38 atoms): 22 s on 4 vCPUs (AMD EPYC).", "r²SCAN+rVV10 single point, 2 runs (38 atoms, 24 k-points, spin-polarised): 13 to 22 s each on 16 vCPUs (Intel Xeon).", "r²SCAN+rVV10 relaxation, 5 runs (38 atoms): from 8 s (24 k-points, 2 steps) to 37 s (112 k-points, 2 steps) on 16 vCPUs (Intel Xeon), summing to 1.9 min.", "r²SCAN+rVV10 single point with band energies, 3 runs (38 atoms, 24 k-points): from 10 s (bands at 14 k-points) to 37 s (bands at 110 k-points) on 16 vCPUs (Intel Xeon), summing to 63 s.", "Together these used 58 vCPU-minutes."]}}